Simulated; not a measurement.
{"formula": "ZnCoSnO4", "space_group": "Imma", "property": "magnetic ground state among collinear orders", "method": {"name": "r²SCAN+U (U = 2.3 eV on Co)", "program": "dft", "known_error": "On oxides and halides with a U in our tests, it told rightly whether a magnet has a net moment or is an antiferromagnet in 158 of 184, missed measured ordered moments by 0.3 μB on average, and gave an order to 10 of 11 that really have none. Its competing phases and elements may have used one too. Put on one zero, their energies agreed within 0.13 meV per atom in nine of ten, but about one magnetic run in fifty ended in another state."}, "notes": ["The moments are spins alone, and a site's is that within a sphere whose radius is about 0.4 of its atom's shortest bond.", "The values with spin–orbit coupling rest on a further run, with no atom moved and the spins started along c. All the others leave it out.", "In our tests on oxides, the gap in r²SCAN with a U missed measured ones by 0.5 eV on average, and was about as often too wide as too narrow."], "caution": "Some of these results are doubtful; see the notes after them.", "values": {"magnetic_order": "antiferromagnetic", "kind_of_order_is_decided_in_this_method": true, "net_moment_μB_per_formula_unit": 0.0, "site_moments_μB": {"Co": [2.61, -2.61]}, "with_spin_orbit": {"sizes_of_spin_moments_μB": {"Co": 2.6}}, "without_it_on_the_same_k_points": {"sizes_of_spin_moments_μB": {"Co": 2.61}}, "list_of_orders": [{"order": "the ground state's order (spins opposed in all of the Co–Co pairs at 2.99 Å, none at 5.35 Å and none at 6.24 Å)", "energy_meV_per_magnetic_atom": -4.9}, {"order": "spins opposed in half of the Co–Co pairs at 2.99 Å, half at 5.35 Å and all at 6.24 Å", "energy_meV_per_magnetic_atom": -4.8}, {"order": "spins opposed in all of the Co–Co pairs at 2.99 Å, half at 5.35 Å and all at 6.24 Å", "energy_meV_per_magnetic_atom": -3.9}, {"order": "spins opposed in half of the Co–Co pairs at 2.99 Å, half at 5.35 Å and none at 6.24 Å", "energy_meV_per_magnetic_atom": -3.8}, {"order": "parallel spins", "energy_meV_per_magnetic_atom": 0}]}, "structure": {"cell": {"a": 5.982, "b": 6.237, "c": 8.691}, "sites": [["Zn", "4e", 0, 0.25, 0.6405], ["Co", "4c", 0.25, 0.25, 0.25], ["Sn", "4a", 0, 0, 0], ["O", "8h", 0, 0.016, 0.2344], ["O", "8i", 0.2333, 0.25, 0.0015]], "relaxed_in": "r²SCAN+U (U = 2.3 eV on Co)", "starting_structure": "a calculated one from the Alexandria database"}, "ground_state": {"method": "r²SCAN+U", "program": "dft", "energy_above_hull_meV_per_atom": 0}, "notes_on_the_results": {"notes": ["By their coarse meshes of k-points, the list's energies can be several meV off.", "Spins are opposed in all of the Co–Co pairs at 2.99 Å. The spins form alternating (100) layers, 3.0 Å apart.", "This is the lowest state found from nine collinear starts. The list's distances and energies, per Co, are from rougher runs with fewer k-points, on the structure relaxed from parallel spins. With the full k-points, and relaxed only where that promised a gain, this state lies 4.9 meV per Co below parallel spins. Relaxing this order promised next to no gain, so its structure is the one to which the parallel start relaxed. The list leaves out further states, from −3.8 up.", "The electrons with a U may settle in several states, and this is the lowest that a search found in this cell."]}}